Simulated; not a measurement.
{"material": "amorphous Hf₀.₅Si₀.₅O₁.₂₂N₀.₅₂ on 4H-SiC", "family": "amorphous insulators on GaN and silicon carbide", "design": {"channel": "4H-SiC", "host": "Si", "guest": "Hf", "share": 0.5, "nitrogen": 0.3}, "what": "one cell of amorphous Hf₀.₅Si₀.₅O₁.₂₂N₀.₅₂", "formula": "Hf21N22O51Si21", "method": "Quenched from the melt with the learned potential PET-MAD, which also gave the vibrations, and relaxed with its cell in r²SCAN (our DFT code). The gap with vibrations is from one snapshot, so its difference from the gap at rest is noisy. A gap is at Γ. It passes over one filled level for every 20 anions, and up to as many empty ones that are spread over fewer than ten atoms. The optical permittivity is from r²SCAN in VASP.", "check_against_measurements": {"summary": "Barriers for holes were compared with 18 photoemission values from three groups, mostly of simple oxides on GaN. A change of insulator within one group's values was 0.63 eV off, against 1.03 eV for predicting no change, but among the metal oxides alone it was hardly better than predicting no change. Barriers for electrons failed the same check (1.6 eV off, no better than no change), and oxynitrides, the interface's own dipole and the other properties are unchecked.", "properties": {"barrier for holes": {"bar": "missed, with an error in a change of 0.63 eV, where 0.5 was allowed and predicting no change gives 1.03", "least_change_taken_as_resolved": "0.65 eV"}}, "failed": {"barrier for electrons": "an error in a change of 1.63 eV, against a bar of 0.50 and 1.60 for predicting no change"}}, "known_limit": "Against 12 measured cases on GaN and SiC, ten of this method's conduction edges were within about 0.8 eV, as often high as low. MgO's was about 3 eV too low, and that of an oxide of Al and Ti 1.5 eV too high. So a change in the barrier for electrons between insulators was no better than predicting none.", "caveats": ["By our own rule, a cell is partly crystallised if its cations' strongest Bragg peak is over half a perfect crystal's. Glassy ones have 0.15 to 0.4 of it, and some lie between.", "The hybrid's gaps of these glasses can miss those of real films by about 2 eV either way. Silica's is 9.9 eV against a measured 8.9 (Afanas'ev and Stesmans, 2000), and MgO's barriers on GaN are 2.3 eV for holes and 0.1 for electrons, against a measured 1.2 and 2.8 (Supardan and colleagues, 2019)."], "quench_ps": 14.1, "partly_crystallised": false, "density_g_cm3": 5.834, "optical_permittivity_zz": 3.652, "gap_ev": {"r2scan": 3.833, "hse06": 4.746, "dielectric_dependent_pbe0": 5.696, "dielectric_dependent_pbe0_with_vibrations": 5.602}, "cations": {"Hf": {"anions_around": 6.0, "median_bond_angstrom": 2.118}, "Si": {"anions_around": 4.0, "median_bond_angstrom": 1.673}}, "largest_force_left_ev_angstrom": 0.048, "structure_from_learned_potential": {"lattice_angstrom": [[11.618, 0.0, 0.0], [0.0, 11.618, 0.0], [0.0, 0.0, 11.618]], "sites_fractional": [["O", 0.7131, 0.4521, 0.8622], ["O", 0.1806, 0.0351, 0.9197], ["O", 0.9565, 0.3258, 0.3257], ["N", 0.1576, 0.3868, 0.471], ["Hf", 0.3428, 0.3984, 0.2433], ["O", 0.5156, 0.4711, 0.736], ["O", 0.8461, 0.3271, 0.9948], ["Hf", 0.7828, 0.9587, 0.0977], ["Si", 0.0945, 0.3288, 0.3456], ["Hf", 0.192, 0.8237, 0.4316], ["N", 0.1674, 0.0448, 0.1639], ["Hf", 0.6476, 0.8341, 0.7933], ["Si", 0.022, 0.7108, 0.2143], ["O", 0.8552, 0.8438, 0.996], ["Hf", 0.0206, 0.0623, 0.4911], ["O", 0.0782, 0.3914, 0.6812], ["Hf", 0.1774, 0.7063, 0.7103], ["Si", 0.7871, 0.6323, 0.1119], ["Hf", 0.1486, 0.3812, 0.8504], ["Hf", 0.6463, 0.7968, 0.4898], ["O", 0.3188, 0.2241, 0.1989], ["N", 0.7639, 0.3059, 0.4506], ["O", 0.5687, 0.2163, 0.1254], ["O", 0.9894, 0.6025, 0.663], ["Si", 0.0531, 0.9644, 0.2049], ["Si", 0.0796, 0.0694, 0.833], ["O", 0.0698, 0.9491, 0.3474], ["N", 0.0885, 0.6178, 0.1236], ["O", 0.3084, 0.5372, 0.3646], ["N", 0.4022, 0.0451, 0.0039], ["O", 0.1089, 0.034, 0.7012], ["Hf", 0.0269, 0.6061, 0.9488], ["O", 0.8444, 0.4329, 0.6301], ["Si", 0.8333, 0.4508, 0.9289], ["Si", 0.9242, 0.8588, 0.8757], ["O", 0.9256, 0.01, 0.1693], ["Si", 0.4144, 0.7492, 0.639], ["Si", 0.5296, 0.9532, 0.2918], ["N", 0.302, 0.8183, 0.5742], ["O", 0.5158, 0.2603, 0.6312], ["O", 0.8988, 0.1153, 0.3907], ["N", 0.956, 0.4588, 0.8444], ["O", 0.9625, 0.9988, 0.872], ["N", 0.6642, 0.7246, 0.1052], ["Hf", 0.2565, 0.0936, 0.3025], ["O", 0.3751, 0.053, 0.7581], ["O", 0.0366, 0.2036, 0.8525], ["O", 0.5774, 0.1737, 0.3559], ["N", 0.861, 0.5484, 0.4312], ["N", 0.512, 0.7023, 0.5417], ["O", 0.0289, 0.213, 0.5664], ["Si", 0.1347, 0.2971, 0.5867], ["Si", 0.78, 0.443, 0.5015], ["O", 0.1536, 0.5726, 0.8287], ["O", 0.0302, 0.7654, 0.8688], ["Si", 0.2431, 0.5064, 0.4836], ["N", 0.7472, 0.0841, 0.9932], ["O", 0.1717, 0.6153, 0.5357], ["N", 0.8298, 0.8382, 0.7698], ["O", 0.2445, 0.2319, 0.6422], ["Hf", 0.3541, 0.6784, 0.1741], ["Hf", 0.2623, 0.1346, 0.0375], ["O", 0.4286, 0.7578, 0.0217], ["Hf", 0.3894, 0.9159, 0.8889], ["O", 0.6328, 0.0183, 0.2083], ["O", 0.6141, 0.6944, 0.8813], ["N", 0.8757, 0.694, 0.2195], ["O", 0.6873, 0.9025, 0.6268], ["N", 0.3468, 0.6457, 0.7191], ["N", 0.4904, 0.6052, 0.2514], ["O", 0.364, 0.4851, 0.5616], ["O", 0.2627, 0.2548, 0.9063], ["O", 0.5145, 0.8273, 0.2318], ["Hf", 0.857, 0.187, 0.9026], ["Si", 0.6385, 0.1674, 0.2334], ["Hf", 0.629, 0.3396, 0.768], ["Si", 0.8483, 0.239, 0.3535], ["N", 0.6359, 0.4734, 0.5061], ["O", 0.5896, 0.9332, 0.4135], ["Hf", 0.3837, 0.234, 0.7616], ["Si", 0.8303, 0.8838, 0.6333], ["O", 0.8332, 0.7777, 0.5346], ["Hf", 0.5023, 0.5554, 0.4301], ["O", 0.2483, 0.8538, 0.7908], ["Hf", 0.9754, 0.6724, 0.5073], ["O", 0.478, 0.8403, 0.733], ["N", 0.5804, 0.9075, 0.9386], ["O", 0.307, 0.4102, 0.7676], ["Hf", 0.5663, 0.1179, 0.9853], ["Si", 0.162, 0.4916, 0.1287], ["O", 0.0588, 0.7096, 0.3537], ["Hf", 0.2614, 0.9748, 0.6528], ["O", 0.744, 0.531, 0.2061], ["N", 0.6786, 0.6904, 0.3526], ["O", 0.7663, 0.2297, 0.7733], ["O", 0.4674, 0.3813, 0.3703], ["O", 0.7702, 0.2096, 0.238], ["O", 0.2769, 0.7743, 0.2938], ["O", 0.0734, 0.8058, 0.5738], ["Si", 0.9569, 0.4716, 0.7014], ["O", 0.9057, 0.9882, 0.5914], ["O", 0.2156, 0.0077, 0.482], ["O", 0.1118, 0.435, 0.0084], ["Si", 0.7968, 0.6071, 0.3154], ["Si", 0.57, 0.7646, 0.9952], ["Hf", 0.5816, 0.2998, 0.4739], ["N", 0.3075, 0.5168, 0.1185], ["N", 0.5273, 0.2377, 0.8664], ["O", 0.1325, 0.194, 0.3669], ["Si", 0.3882, 0.508, 0.7053], ["O", 0.0597, 0.8331, 0.1576], ["N", 0.8551, 0.5781, 0.9994], ["N", 0.1612, 0.3969, 0.2385], ["O", 0.4074, 0.0125, 0.2976], ["Si", 0.5918, 0.7068, 0.2356]]}, "structure_after_r2scan": {"lattice_angstrom": [[11.633, -0.016, 0.022], [-0.016, 11.159, 0.163], [0.022, 0.163, 11.979]], "sites_fractional": [["O", 0.7086, 0.4434, 0.84], ["O", 0.2087, 0.0335, 0.9209], ["O", 0.9603, 0.3319, 0.3323], ["N", 0.151, 0.3925, 0.4766], ["Hf", 0.3475, 0.4061, 0.2446], ["O", 0.4831, 0.4198, 0.7308], ["O", 0.8365, 0.316, 0.9844], ["Hf", 0.7876, 0.9353, 0.1054], ["Si", 0.0974, 0.3332, 0.35], ["Hf", 0.197, 0.8196, 0.4377], ["N", 0.1672, 0.0565, 0.1486], ["Hf", 0.6385, 0.8331, 0.7983], ["Si", 0.018, 0.7081, 0.2116], ["O", 0.8623, 0.8256, 0.9981], ["Hf", 0.0113, 0.0398, 0.4784], ["O", 0.0662, 0.3714, 0.6841], ["Hf", 0.1926, 0.7186, 0.7593], ["Si", 0.7826, 0.6289, 0.1129], ["Hf", 0.1413, 0.3761, 0.8536], ["Hf", 0.6404, 0.8046, 0.4933], ["O", 0.3234, 0.2316, 0.1943], ["N", 0.7672, 0.3059, 0.4487], ["O", 0.5882, 0.2277, 0.1106], ["O", 0.9956, 0.5978, 0.65], ["Si", 0.0602, 0.9659, 0.1928], ["Si", 0.0974, 0.0579, 0.8465], ["O", 0.0904, 0.9586, 0.3292], ["N", 0.0685, 0.6067, 0.1215], ["O", 0.3065, 0.5467, 0.3624], ["N", 0.4126, 0.0505, 0.0166], ["O", 0.1216, 0.0081, 0.7225], ["Hf", 0.0143, 0.5961, 0.9555], ["O", 0.8393, 0.4303, 0.6284], ["Si", 0.82, 0.4445, 0.9184], ["Si", 0.9201, 0.8532, 0.8775], ["O", 0.9269, 0.0011, 0.1692], ["Si", 0.406, 0.7581, 0.6449], ["Si", 0.5344, 0.9693, 0.2924], ["N", 0.2804, 0.8346, 0.6126], ["O", 0.5421, 0.2369, 0.6192], ["O", 0.8947, 0.1078, 0.3834], ["N", 0.9472, 0.4586, 0.8395], ["O", 0.9763, 0.9914, 0.8872], ["N", 0.665, 0.7353, 0.11], ["Hf", 0.2493, 0.0854, 0.2961], ["O", 0.3735, 0.06, 0.7547], ["O", 0.052, 0.1971, 0.8608], ["O", 0.5858, 0.1837, 0.3365], ["N", 0.8578, 0.5562, 0.4296], ["N", 0.4931, 0.7168, 0.5368], ["O", 0.0475, 0.1839, 0.5639], ["Si", 0.1352, 0.29, 0.5871], ["Si", 0.778, 0.446, 0.501], ["O", 0.1509, 0.5654, 0.844], ["O", 0.0242, 0.7559, 0.8613], ["Si", 0.2364, 0.5184, 0.4768], ["N", 0.7575, 0.0645, 0.997], ["O", 0.1707, 0.6402, 0.514], ["N", 0.8229, 0.8482, 0.7756], ["O", 0.2524, 0.2195, 0.6326], ["Hf", 0.3534, 0.6892, 0.1822], ["Hf", 0.2778, 0.1493, 0.043], ["O", 0.434, 0.7563, 0.0406], ["Hf", 0.3824, 0.9354, 0.8884], ["O", 0.642, 0.023, 0.2055], ["O", 0.6111, 0.6909, 0.895], ["N", 0.87, 0.7005, 0.2133], ["O", 0.6765, 0.9035, 0.632], ["N", 0.3508, 0.641, 0.7244], ["N", 0.4895, 0.6059, 0.2548], ["O", 0.3551, 0.4944, 0.5556], ["O", 0.278, 0.2657, 0.904], ["O", 0.5143, 0.8376, 0.2384], ["Hf", 0.8663, 0.169, 0.9062], ["Si", 0.6522, 0.1786, 0.2199], ["Hf", 0.6455, 0.3123, 0.7481], ["Si", 0.8506, 0.2421, 0.352], ["N", 0.6325, 0.4745, 0.5073], ["O", 0.5934, 0.9468, 0.4122], ["Hf", 0.3917, 0.2503, 0.7672], ["Si", 0.8195, 0.8891, 0.6391], ["O", 0.8237, 0.7764, 0.5479], ["Hf", 0.4967, 0.5596, 0.4315], ["O", 0.2605, 0.814, 0.8684], ["Hf", 0.9728, 0.6803, 0.5021], ["O", 0.4743, 0.8414, 0.7379], ["N", 0.5753, 0.9126, 0.9353], ["O", 0.2763, 0.4078, 0.745], ["Hf", 0.5783, 0.112, 0.9852], ["Si", 0.1582, 0.4883, 0.1289], ["O", 0.0526, 0.7055, 0.3445], ["Hf", 0.2614, 0.0193, 0.6329], ["O", 0.7374, 0.5321, 0.2141], ["N", 0.6755, 0.7011, 0.3548], ["O", 0.7801, 0.205, 0.7746], ["O", 0.4591, 0.3822, 0.3805], ["O", 0.7819, 0.2252, 0.2334], ["O", 0.2789, 0.7919, 0.2977], ["O", 0.0435, 0.8477, 0.519], ["Si", 0.9532, 0.4674, 0.6984], ["O", 0.8911, 0.0002, 0.5942], ["O", 0.2292, 0.0088, 0.4679], ["O", 0.1108, 0.4225, 0.0134], ["Si", 0.7922, 0.6148, 0.3155], ["Si", 0.5674, 0.7684, 0.0011], ["Hf", 0.5857, 0.2934, 0.4663], ["N", 0.3008, 0.5282, 0.1214], ["N", 0.5406, 0.2212, 0.8541], ["O", 0.1385, 0.1952, 0.3653], ["Si", 0.3734, 0.4998, 0.695], ["O", 0.0701, 0.8295, 0.1515], ["N", 0.8396, 0.5669, 0.0001], ["N", 0.1654, 0.4018, 0.2453], ["O", 0.412, 0.0293, 0.2971], ["Si", 0.5909, 0.7136, 0.2385]]}, "run_times": ["r²SCAN and HSE06 on the channel's crystal in our DFT code (8 atoms): 8 s on 16 vCPUs (Intel Xeon).", "melt, quench and vibrations of the glass with PET-MAD, 6 runs (115 atoms): 854 to 1,051 s each on 4 vCPUs (Intel Xeon).", "r²SCAN relaxation of the glass in our DFT code, 6 runs (115 atoms): 236 to 653 s each on 16 vCPUs (AMD EPYC, Intel Xeon).", "levels of the glass in our DFT code, once with HSE06 and twice with dielectric-dependent PBE0, 6 runs (115 atoms): 371 to 862 s each on 16 vCPUs (AMD EPYC, Intel Xeon).", "melt and quench of the insulator on the channel with PET-MAD, 10 runs (288 atoms): 654 to 2,501 s each on 16 vCPUs (AMD EPYC, Intel Xeon).", "r²SCAN relaxation of the stack in our DFT code, 10 runs (384 atoms): 278 to 781 s each on 16 vCPUs (AMD EPYC, Intel Xeon)."]}